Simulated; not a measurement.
{"formula": "BaEuCu2Te2F2", "space_group": "P4mm", "property": "electric field gradients and quadrupole couplings", "method": {"name": "r²SCAN", "program": "dft", "known_error": "In our tests on 74 crystals, none a known magnet or with a U, 83 quadrupole couplings lay typically 10% from the measured ones, but small ones can be far off, and in four salts with nearly degenerate d orbitals Fe's Mössbauer splittings were mostly 1.6 to 3 times too large."}, "notes": ["The gradients are for atoms at rest. Vzz is the tensor's principal value of largest size. A coupling is the size of eQVzz/h, for the isotope's tabulated quadrupole moment Q (Stone, IAEA, INDC(NDS)-0833, 2021). A site's number counts its element's sites in the structure's order.", "Spin–orbit coupling is left out, which can move the gradients at and beside Eu and Te. In our tests it moved some heavy elements' by next to nothing, and Bi's in Bi₂Se₃ by over half.", "We haven't compared a gradient at Eu with measurement, so the known error doesn't cover it.", "The gradients are those of the magnetic state, whose order, uneven filling of the orbitals or slight distortion can give a site a gradient or an asymmetry that the structure's symmetry forbids. Where it makes a site's atoms differ, the largest is given. An NQR line leaves out the hyperfine field of that order, which would split it.", "The remaining notes are on the crystal's structure and ground state.", "r²SCAN can make the volume of a compound of divalent Eu 5% too small.", "r²SCAN puts europium's filled 4f states too high, so the real gap may be much wider than r²SCAN's.", "With spin–orbit coupling a gap in r²SCAN is usually too narrow, so it needn't be nearer the real one than the gap without.", "r²SCAN can choose the wrong magnetic order, or give one to a crystal that really has none."], "caution": "Some of these results are doubtful; see the notes after them.", "structure": {"cell": {"a": 4.31, "c": 9.307}, "sites": [["Ba", "1a", 0, 0, 0], ["Eu", "1b", 0.5, 0.5, 0.3079], ["Cu", "2c", 0.5, 0, 0.6419], ["Te", "1a", 0, 0, 0.4751], ["Te", "1b", 0.5, 0.5, 0.8103], ["F", "2c", 0.5, 0, 0.1651]], "relaxed_in": "r²SCAN", "starting_structure": "a calculated one from the Open Quantum Materials Database"}, "values": {"sites": {"Ba": {"Vzz_1e21_V_per_m2": 0.4, "asymmetry": 0.0, "isotope": "137Ba", "quadrupole_coupling_size_MHz": 2.27, "highest_NQR_line_MHz": 1.14}, "Eu": {"Vzz_1e21_V_per_m2": 7.46, "asymmetry": 0.0, "isotope": "151Eu", "quadrupole_coupling_size_MHz": 163, "highest_NQR_line_MHz": 48.8}, "Cu": {"Vzz_1e21_V_per_m2": 0.52, "asymmetry": 0.12, "Vzz_axis": "at right angles to c", "isotope": "63Cu", "quadrupole_coupling_size_MHz": 2.76, "highest_NQR_line_MHz": 1.38}, "Te1": {"Vzz_1e21_V_per_m2": -3.15, "asymmetry": 0.0}, "Te2": {"Vzz_1e21_V_per_m2": 2.82, "asymmetry": 0.0}, "F": {"Vzz_1e21_V_per_m2": 1.37, "asymmetry": 0.97}}}, "ground_state": {"method": "r²SCAN", "program": "dft", "energy_above_hull_meV_per_atom": 42, "magnetic_order": "antiferromagnetic", "kind_of_order_is_decided_in_this_method": false}, "notes_on_the_results": {"notes": ["Among the atoms of Cu, Vzz lies along 2 different directions.", "By Löwdin's projections, Cu's d orbitals hold 9.86 electrons, and dxy + dx²−y² − (dxz + dyz)/2 − dz² is 0.00, with z along the axis of Vzz. These counts move charge from anions to cations, so they compare only between sites with like neighbours, and to about 0.03 electron. A positive imbalance makes Vzz more positive, but uneven p orbitals, which aren't counted, often outweigh it.", "Where the asymmetry is near 1, Vzz's sign and axis say little.", "The remaining notes are on the crystal's structure and ground state.", "Going by its formulas, the lowest mixture of competing phases holds more trivalent Eu than the crystal does. r²SCAN binds that ion too weakly, and so puts the crystal too low against that mixture.", "The magnetic order is undecided, since the lowest states are too close to rank with confidence."]}, "run_times": {"this_property": ["r²SCAN single point with electric field gradients (16 atoms, 108 k-points, spin-polarised): 8.1 min on 4 vCPUs (Intel Xeon).", "r²SCAN single point (16 atoms, 108 k-points, spin-polarised): 8.8 min on 4 vCPUs (Intel Xeon).", "Together these used 68 vCPU-minutes."]}}